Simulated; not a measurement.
{"formula": "C23H27N3O3S", "space_group": "P1", "property": "effective masses", "method": {"name": "r²SCAN+rVV10 without spin–orbit coupling or phonons, as the bare bands' conductivity masses, averaged over each edge's carriers at 300 K", "program": "The DFT code and BoltzTraP2 26.3.1"}, "notes": ["A carrier's mass is the harmonic mean over directions.", "The distance to the next band is the least at one k-point, among the states within 0.1 eV of the edge.", "A density-of-states mass gives the effective density of states at 300 K, and can lie under the conductivity mass where a band isn't parabolic.", "Values are capped at 50 mₑ. A heavier mass is only rough, and the interpolation's noise can make it far too light.", "Coordinates of k are in the reciprocal axes of the conventional cell."], "caution": "Some of these results are doubtful; see the notes after them.", "structure": {"cell": {"a": 7.015, "b": 8.934, "c": 9.863, "alpha": 96.57, "beta": 110.44, "gamma": 113.67}, "sites": [["C", "1a", 0, 0, 0], ["C", "1a", 0.0204, 0.1934, 0.8337], ["C", "1a", 0.0756, 0.0277, 0.3796], ["C", "1a", 0.0985, 0.7156, 0.3681], ["C", "1a", 0.1095, 0.5505, 0.3617], ["C", "1a", 0.146, 0.3443, 0.9472], ["C", "1a", 0.173, 0.5422, 0.786], ["C", "1a", 0.2173, 0.5116, 0.9285], ["C", "1a", 0.2503, 0.7052, 0.7735], ["C", "1a", 0.2791, 0.0208, 0.3944], ["C", "1a", 0.2874, 0.8673, 0.3883], ["C", "1a", 0.3395, 0.656, 0.0571], ["C", "1a", 0.3758, 0.8504, 0.904], ["C", "1a", 0.3981, 0.0459, 0.748], ["C", "1a", 0.4149, 0.8202, 0.0469], ["C", "1a", 0.6202, 0.1588, 0.0257], ["C", "1a", 0.7295, 0.5278, 0.9047], ["C", "1a", 0.7587, 0.7201, 0.7468], ["C", "1a", 0.8263, 0.8806, 0.7297], ["C", "1a", 0.887, 0.875, 0.362], ["C", "1a", 0.8979, 0.7231, 0.3563], ["C", "1a", 0.9262, 0.8372, 0.0108], ["C", "1a", 0.9513, 0.0281, 0.8565], ["H", "1a", 0.0765, 0.4352, 0.6833], ["H", "1a", 0.0991, 0.1045, 0.1042], ["H", "1a", 0.0647, 0.4809, 0.2469], ["H", "1a", 0.2084, 0.284, 0.4267], ["H", "1a", 0.217, 0.7226, 0.6623], ["H", "1a", 0.2016, 0.3412, 0.0642], ["H", "1a", 0.2832, 0.5729, 0.4338], ["H", "1a", 0.2252, 0.95, 0.6655], ["H", "1a", 0.4014, 0.1697, 0.7621], ["H", "1a", 0.3731, 0.6357, 0.1678], ["H", "1a", 0.449, 0.8691, 0.4034], ["H", "1a", 0.5216, 0.0499, 0.7028], ["H", "1a", 0.5013, 0.927, 0.1482], ["H", "1a", 0.5359, 0.2075, 0.0798], ["H", "1a", 0.5583, 0.4815, 0.902], ["H", "1a", 0.7367, 0.128, 0.1097], ["H", "1a", 0.6691, 0.6034, 0.6538], ["H", "1a", 0.7249, 0.2582, -0.0104], ["H", "1a", 0.7872, 0.8943, 0.6168], ["H", "1a", 0.7234, 0.443, 0.8131], ["H", "1a", 0.7312, 0.8796, 0.3531], ["H", "1a", 0.8513, 0.5363, 0.0139], ["H", "1a", 0.7493, 0.6073, 0.3432], ["H", "1a", 0.9624, 0.1938, 0.7163], ["H", "1a", 0.9282, 0.1784, 0.3998], ["H", "1a", 0.9593, 0.8095, 0.118], ["H", "1a", 0.9876, 0.4649, 0.3978], ["O", "1a", 0.4805, 0.2674, 0.2935], ["O", "1a", 0.5608, 0.3353, 0.5592], ["O", "1a", 0.7158, 0.1674, 0.4668], ["N", "1a", 0.057, 0.1742, 0.377], ["N", "1a", 0.4557, 0.0115, 0.893], ["N", "1a", 0.8076, 0.6994, 0.8864], ["S", "1a", 0.5289, 0.2131, 0.4301]], "relaxed_in": "r²SCAN+rVV10", "starting_structure": "a measured one from the Crystallography Open Database"}, "values": {"electron_mass_mₑ": 1.3, "electron_masses_by_direction_mₑ": {"at 18° from the normal to the ac plane": 0.49, "at 3° from a": 4.9, "normal to the ab plane": "over 50"}, "electron_density_of_states_mass_mₑ": 3.0, "effective_density_of_conduction_states_at_300_K_per_cm3": 1.3e+20, "conduction_bottom_at": "zone-boundary point k = (0, 0.5, −0.5)", "distance_to_the_next_conduction_band_eV": 1.33, "hole_mass_mₑ": 14, "hole_masses_by_direction_mₑ": {"at 23° from [110]": 7.2, "at 20° from the normal to the bc plane": 22, "at 23° from the normal to the ab plane": 37}, "hole_density_of_states_mass_mₑ": 10, "effective_density_of_valence_states_at_300_K_per_cm3": 8.3e+20, "valence_top_at": "Γ", "distance_to_the_next_valence_band_eV": 0.16}, "ground_state": {"method": "r²SCAN+rVV10", "program": "dft", "energy_above_hull_meV_per_atom": 168, "magnetic_order": "none"}, "notes_on_the_results": {"notes": ["Electrons, whose edge lies at the zone-boundary point k = (0, 0.5, −0.5): 0.49 mₑ at 18° from the normal to the ac plane, 4.91 at 3° from a and 75 normal to the ab plane, with a harmonic mean of 1.34. Their density-of-states mass, with all bands and valleys, is 3.01 mₑ. At the edge's own wavevector, the next band lies 1.57 eV higher. Among the states within 0.1 eV of the edge, that vertical distance falls to about 1.33 eV.", "HSE06 puts the valence top at zone-boundary point k = (0, 0.5, −0.5), so the holes' masses may differ from these.", "The remaining notes are on the crystal's structure and ground state.", "The crystal's relaxation moved far from the starting structure.", "Its volume ends 7% smaller than in the measured structure from which it began. The calculation leaves out thermal and zero-point expansion.", "In our tests on crystals of molecules, so narrow a gap in r²SCAN+rVV10 was typically 25 to 40% narrower than HSE06's, which may itself be too narrow."], "on_the_method": {"known_error": "We have no test on crystals of molecules or on bands as narrow as its holes', whose masses depend strongly on the functional, and whose real carriers often hop as small polarons."}}, "run_times": {"this_property": ["r²SCAN+rVV10 single point with band energies, 5 runs (57 atoms, 24 k-points): from 29 s (bands at 51 k-points) to 81 s (bands at 320 k-points) on 16 vCPUs (AMD EPYC), summing to 4.9 min.", "BoltzTraP2, band interpolation and Boltzmann transport (57 atoms, 3 bands, 568 irreducible k-points): 4 s on 4 vCPUs (Intel Xeon).", "Together these used 78 vCPU-minutes."]}}